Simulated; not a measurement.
{"formula": "Co5IrGa6", "space_group": "Cmmm", "property": "magnetocrystalline anisotropy and orbital moments", "method": {"name": "r²SCAN with spin–orbit coupling, in the projected form, by second variation, summed by tetrahedra", "program": "dft", "known_error": "On 20 ferromagnetic metals in our tests, given their measured structures and orders, it had the measured easy direction for 16 and the anisotropy constant within a factor of two for 10, but another order can reverse its sign. r²SCAN has no unique form for spins that can tilt. On 60 random magnets with small cells, in the DFT code but with smearing, older PAW data and coarser k-meshes, the spin–orbit part in its multicollinear form, which we trust less, differed from the projected form's by a median of 21%, and had the other sign for 6. In the projected form, second variation came within 10% of self-consistent runs for 56 of the 58 of those that had both."}, "notes": ["The anisotropy is for 0 K, and includes the dipolar energy. We haven't tested the orbital moments against measurements.", "The remaining notes are on the crystal's structure and ground state.", "r²SCAN puts the magnetic metals Cr, Fe and Co too low in energy beside many of their compounds, so one that has been made can seem unstable, most of all where that element is among its competing phases.", "r²SCAN can give a metal moments that are too large, or that the real one lacks, and can choose the wrong order."], "caution": "Some of these results are doubtful; see the notes after them.", "values": {"anisotropy_constant_MJ_per_m3": 0.032, "anisotropy_energy_meV_per_magnetic_atom": 0.0058, "hard_axis": "c", "direction_is_clear_of_the_k_point_error": false, "orbital_moments_μB": {"spins along a": {"Co1": 0.033, "Co2": 0.03, "Co3": 0.042, "Ir": 0.002}, "spins along b": {"Co1": 0.028, "Co2": 0.03, "Co3": 0.042, "Ir": 0.005}}}, "structure": {"cell": {"a": 4.119, "b": 12.353, "c": 5.71}, "sites": [["Co", "2a", 0, 0, 0], ["Co", "4i", 0, 0.3327, 0], ["Co", "4j", 0, 0.334, 0.5], ["Ir", "2d", 0, 0, 0.5], ["Ga", "4l", 0, 0.5, 0.2381], ["Ga", "8n", 0, 0.1705, 0.2455]], "relaxed_in": "r²SCAN", "starting_structure": "a calculated one from the Alexandria database"}, "ground_state": {"method": "r²SCAN", "program": "dft", "energy_above_hull_meV_per_atom": 24, "magnetic_order": "ferrimagnetic", "kind_of_order_is_decided_in_this_method": false}, "notes_on_the_results": {"notes": ["In the calculated order, spins are opposed in all of the Co2–Co3 pairs at 2.85 Å and in none of the Co2–Co2 pairs at 2.90 Å. An element's sites are numbered as they come in the structure. The real crystal's pattern can be another.", "Spin–orbit coupling is added to the collinear state by second variation. In r²SCAN the spin moments within atomic spheres are Co1 0.96, Co2 0.61, Co3 −0.95, Ir −0.04 μB.", "The easiest direction comes out as a. Spins along b cost 0.0058 meV per magnetic atom more, and along c, the hardest, 0.2840. The barrier between the first two is K = 0.032 MJ/m³, to within about 0.043 from the k-points and how they are summed. K is too near its error, so which direction is easier isn't settled.", "In meV per magnetic atom, the energy along b less that along a is made of −0.0021 from spin–orbit coupling in second variation with smearing, +0.0077 from removing the smearing and +0.0003 from the dipolar fields between the atoms (without a sample's shape). Half the change in each element's spin–orbit energy is Co +0.0101, Ir −0.0103, Ga −0.0001. That splits what two elements cause together equally between them, and would add up to the first part if second order were exact. The shares leave out what removing the smearing adds, so they are at best a rough guide to which element causes the anisotropy.", "Orbital moments are means over a site's atoms, projected on orthogonalised (Löwdin) atomic orbitals, in second variation, and positive where parallel to the atom's spin.", "The elements' parts nearly cancel, so second variation may be far off a self-consistent result.", "The dipolar part is summed over the spin density of the run without spin–orbit coupling. It leaves out each atom's field on itself, taking an atom to be all the points that lie nearest to it.", "In its projected form, r²SCAN sees the spin density only along the direction that is being tested, so a tilt of the spins away from that direction has no exchange field.", "The finest k-mesh has 2,520 points. The directions' energies are summed on it by tetrahedra, which have no smearing but converge more slowly with the k-mesh. The density, the spin and orbital moments and the elements' shares have a Gaussian smearing of 0.1 eV. The PAW data and the cutoff, of 627 eV, are the defaults of the DFT code."]}, "run_times": {"this_property": ["r²SCAN single point (12 atoms, 315 k-points, spin-polarised): 20 s on 8 vCPUs (Intel Xeon).", "NumPy and SciPy, dipolar sum over the spin density: 4 s on 8 vCPUs (Intel Xeon).", "r²SCAN single point with force-theorem magnetic anisotropy, continued from the converged state (12 atoms, 315 k-points, 2,520-point k-mesh for the non-self-consistent bands, spin-polarised): 2.9 min on 8 vCPUs (Intel Xeon).", "Together these used 27 vCPU-minutes."]}}